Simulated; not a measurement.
{"formula": "Sr2Pt3GaSi4", "space_group": "P-4m2", "property": "Bader charges", "method": {"name": "r²SCAN, with Bader's analysis of the density", "program": "our DFT code", "known_error": "In our tests on over 100 crystals, our DFT code's and VASP's mean charges of an element differed by 0.01 e in the median, and by about 0.3 e at most, in perchlorates, where our DFT code's match a calculation with all the electrons."}, "notes": ["Sites are numbered by element in the order of the structure's list, and are given only where an element's atoms differ by 0.05 e or more.", "A Bader charge is not an oxidation state: in a salt it's usually smaller, and in an alloy it also counts how the atoms share the space.", "Our own script averages the atoms' charges, and gives any maximum of the density on a bond between two like atoms of a non-metal or metalloid to those atoms.", "Electrons between the atoms, as in an electride, count as an atom's unless the density has a maximum there.", "The values leave out spin–orbit coupling."], "values": {"mean_charges_e": {"Sr": 1.38, "Pt": -1.66, "Ga": 0.15, "Si": 0.52}, "charges_of_unlike_sites_e": {"Pt1": -1.28, "Pt2": -1.86, "Si1": 0.92, "Si2": 0.89, "Si3": 0.13}, "mean_basin_volumes_Å3": {"Sr": 16.9, "Pt": 25.3, "Ga": 16.4, "Si": 14.7}}, "structure": {"cell": {"a": 4.271, "c": 10.139}, "sites": [["Sr", "2g", 0, 0.5, 0.2524], ["Pt", "1a", 0, 0, 0], ["Pt", "2g", 0, 0.5, 0.6188], ["Ga", "1b", 0.5, 0.5, 0], ["Si", "1c", 0.5, 0.5, 0.5], ["Si", "1d", 0, 0, 0.5], ["Si", "2g", 0, 0.5, 0.8617]], "relaxed_in": "r²SCAN", "starting_structure": "a calculated one from the Alexandria database"}, "ground_state": {"method": "r²SCAN", "program": "our DFT code", "energy_above_hull_meV_per_atom": 12, "magnetic_order": "none"}, "run_times": {"this_property": ["Our DFT code, r²SCAN single point with Bader charges (10 atoms, 486 k-points): 34 s on 4 vCPUs (AMD EPYC)."]}}